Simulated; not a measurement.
{"material": "amorphous SiO₂/largely crystalline HfO₂ with an oxide layer of 50% Ba and 50% Tl", "family": "dipole layers between amorphous silica and largely crystalline hafnia", "design": {"dopant": "Tl", "codopant": "Ba", "share": 50}, "added_cations_1e14_per_cm2": {"Ba": 3.63, "Tl": 3.63}, "method": "Learned potentials made this structure. NEP89 quenched the two films, and PET-MAD relaxed them, and then, with every mass set to 25 u, melted the middle of the stack at 5000 K, held it at 3200 K for 4.5 ps, cooled it to 1400 K in 9 ps and then to 100 K, and relaxed it. r²SCAN at 500 eV (PAW, Γ point, dipole correction) then relaxed it for up to 12 steps, towards 0.12 eV/Å. Atoms tagged 0 stayed where the potentials put them, and those tagged 2 moved as one body. The undoped stacks' and crystalline oxides' values were calculated beforehand in the DFT code, with the same PAW files. A threshold shift is the vacuum step of a blank, which is the same stack with a layer of HfO₂, less this stack's.", "check_against_measurements": "This method missed its check: for six elements, differences between mean shifts were 0.32 V off, where 0.25 was allowed and predicting no change gives 0.44. That supports a large change's direction, and not its size. The other quantities are unchecked. No measured shift was compared for Ba. No measured shift was compared for Tl.", "limits": "There is no silicon channel, gate metal or fixed charge, and the layer was put at the interface by hand. The potentials have no explicit long-range electrostatics. PET-MAD's energies favour large dipoles more than r²SCAN's do, so it probably exaggerates differences between layers. The slab's free faces can set its gap. The melt's height is fixed by an assumed volume for each oxide, which the added thickness mostly repeats.", "note": "This is one small glass. Its step scatters from glass to glass by 0.6 to 1.2 V, depending on the layer, so only the mean of many is a prediction. A state's shares are as the DFT code divides it among the atoms, and another division would give other shares.", "zero_of_the_shifts": "The blank only adds HfO₂ to HfO₂, which should shift nothing, yet its vacuum step lies 0.26 ± 0.05 V from that of the stack with no layer, for an unknown cause. So the zero of these shifts is unsure by about that much, and those from the blank were mostly more negative than the measured ones.", "threshold_shift_of_all_cells_V": {"mean": -1.198, "standard_error": 0.087, "cells": 123, "mean_from_the_stack_with_no_layer": -0.944}, "r2SCAN": {"vacuum_step_hafnia_less_silica_eV": -0.819, "slab_gap_eV": 3.194, "highest_filled_state_shares": {"O": 0.7, "Si": 0.01, "Hf": 0.02, "Tl": 0.24, "Ba": 0.04}, "lowest_empty_state_shares": {"O": 0.38, "Si": 0.0, "Hf": 0.6, "Tl": 0.01, "Ba": 0.0}, "threshold_shift_V": 0.023, "largest_force_left_eV_per_angstrom": 0.115, "dopants": {"Ba": {"effective_coordination_number": 5.57, "oxygen_bond_angstrom": 2.72, "share_of_its_oxygens_on_Si": 0.7, "share_of_its_oxygens_on_Hf": 0.45}, "Tl": {"effective_coordination_number": 3.48, "oxygen_bond_angstrom": 2.646, "share_of_its_oxygens_on_Si": 0.57, "share_of_its_oxygens_on_Hf": 0.5}}, "Si_O_Si_bridges": 42, "oxygens_on_one_Si": 12, "O_O_bonds": 0}, "structure_from_the_learned_potentials": {"cell_angstrom": [10.5, 10.5, 29.0], "elements": "O Si O O Si O O O Si O O O Si Si O O Si O O Si Si Si O O O O O O O Si Si O O Si O Si Si O Si O O O O O O O Si O O Si O Si O Si O Si O O O Si O O O Si O O Si Si O O O O O O Hf O O Hf O Hf O Hf O O Hf O O O O O O Hf O O Hf Hf O O Hf O Hf O O O O O O Hf Hf Hf O Hf O Hf Hf O Hf O O O O Hf O O O Hf Hf O O Hf O O O Hf O O Hf O O O Hf O O O Tl O Ba O Ba O O Ba Tl Tl Ba O O Tl", "tags": "11101001111001111000000001101101110011010000100011111010011010010000101122212222121121212211212111112211211111222112112211221221122212111222122111111111111111", "positions_angstrom": [[8.282, 8.802, 12.904], [4.563, 7.348, 15.727], [5.975, 6.178, 8.904], [5.727, 4.44, 7.119], [3.028, 8.136, 10.809], [9.86, 3.636, 5.72], [4.069, 10.345, 7.458], [7.567, 7.804, 10.305], [0.725, 1.911, 11.707], [6.815, 3.842, 9.468], [7.4, 5.849, 16.648], [3.89, 1.062, 5.116], [5.192, 7.603, 5.904], [6.137, 0.993, 10.724], [0.764, 5.233, 9.928], [3.209, 5.765, 8.977], [1.648, 6.281, 9.079], [2.062, 2.992, 5.468], [9.553, 6.292, 5.878], [6.739, 4.906, 8.277], [4.602, 10.347, 5.913], [10.162, 10.208, 6.345], [0.714, 2.523, 7.656], [4.682, 3.587, 5.031], [3.867, 2.398, 7.374], [4.154, 5.745, 15.494], [2.302, 1.597, 12.065], [0.279, 1.008, 5.548], [8.886, 2.287, 8.935], [8.46, 8.608, 9.166], [3.622, 2.554, 5.754], [1.739, 7.75, 9.816], [4.783, 1.262, 11.591], [8.907, 6.018, 17.246], [6.201, 0.14, 6.08], [4.479, 6.776, 8.747], [7.859, 9.023, 11.407], [0.516, 1.532, 10.128], [4.22, 1.172, 8.4], [3.119, 1.189, 9.562], [7.399, 4.626, 5.143], [4.439, 8.884, 5.206], [8.222, 4.952, 7.59], [5.248, 6.187, 5.109], [5.676, 1.153, 9.16], [1.017, 6.368, 7.585], [5.783, 4.693, 5.527], [9.318, 7.638, 8.213], [10.401, 5.992, 12.338], [10.431, 4.822, 11.276], [2.957, 9.714, 11.253], [3.299, 0.79, 11.117], [10.312, 1.065, 12.666], [8.778, 4.847, 6.044], [6.604, 10.048, 11.231], [7.301, 9.563, 6.583], [8.658, 9.953, 5.804], [0.756, 3.542, 11.896], [4.353, 7.921, 9.893], [10.303, 7.266, 6.969], [7.349, 2.017, 11.114], [10.142, 0.188, 7.9], [4.367, 7.405, 7.274], [8.078, 3.07, 10.092], [7.586, 9.566, 8.186], [0.325, 8.695, 6.315], [10.347, 1.604, 8.667], [0.586, 2.57, 6.04], [8.982, 4.148, 10.888], [6.732, 8.081, 6.181], [9.13, 9.538, 10.378], [2.89, 7.306, 12.14], [8.696, 9.335, 21.954], [5.197, 6.612, 22.153], [1.698, 8.087, 23.539], [5.74, 7.864, 14.752], [3.439, 1.691, 23.963], [10.443, 0.25, 22.433], [5.19, 4.083, 21.957], [10.444, 5.499, 22.44], [3.143, 2.836, 19.638], [5.199, 8.086, 23.544], [3.446, 5.241, 20.378], [7.143, 0.642, 16.425], [6.945, 0.248, 22.44], [1.945, 4.064, 15.287], [6.942, 1.688, 23.968], [5.545, 2.17, 19.023], [10.447, 9.382, 23.906], [1.695, 6.612, 22.151], [9.309, 4.59, 17.928], [8.926, 3.921, 19.825], [1.693, 1.363, 22.147], [5.061, 10.262, 18.234], [8.691, 2.835, 23.544], [1.646, 9.219, 19.863], [3.492, 0.092, 20.353], [6.592, 7.788, 19.755], [6.948, 0.815, 18.349], [10.418, 5.252, 20.357], [1.691, 2.834, 23.54], [6.95, 9.382, 23.916], [10.427, 9.531, 15.152], [0.004, 2.116, 16.805], [3.446, 6.942, 23.963], [8.522, 7.176, 18.331], [1.78, 4.718, 17.843], [4.963, 3.87, 19.876], [10.253, 1.168, 18.601], [3.38, 4.31, 16.73], [10.443, 1.687, 23.964], [3.444, 5.499, 22.438], [8.696, 6.613, 22.152], [3.618, 1.22, 18.513], [1.683, 4.318, 19.827], [8.694, 1.365, 22.151], [0.167, 4.046, 16.195], [8.811, 10.085, 18.308], [3.449, 9.384, 23.915], [10.448, 6.94, 23.967], [5.152, 7.498, 17.287], [8.666, 8.779, 19.825], [5.202, 9.333, 21.958], [5.195, 1.361, 22.154], [6.95, 4.866, 19.97], [8.698, 8.086, 23.541], [6.944, 5.498, 22.441], [8.386, 2.157, 18.992], [9.43, 3.8, 14.759], [3.444, 0.249, 22.437], [6.934, 4.13, 23.918], [1.701, 9.334, 21.954], [10.454, 0.101, 20.357], [5.191, 2.836, 23.543], [6.96, 10.318, 20.248], [0.026, 8.093, 19.873], [4.992, 9.072, 19.866], [8.685, 4.085, 21.96], [6.948, 6.938, 23.969], [1.691, 4.083, 21.957], [6.355, 6.352, 18.309], [10.436, 4.13, 23.914], [3.44, 4.134, 23.915], [0.243, 2.824, 19.664], [1.612, 0.766, 15.22], [4.929, 4.862, 18.126], [8.582, 1.525, 14.466], [3.257, 8.285, 15.474], [8.009, 8.745, 15.699], [10.05, 6.203, 16.144], [1.713, 0.274, 18.368], [2.799, 5.089, 13.126], [1.221, 8.238, 16.794], [4.668, 9.99, 14.333], [0.409, 8.748, 12.783], [3.292, 8.099, 19.666], [3.651, 2.366, 16.868], [8.16, 5.599, 13.647]]}, "structure_after_r2SCAN": {"cell_angstrom": [10.5, 10.5, 29.0], "elements": "O Si O O Si O O O Si O O O Si Si O O Si O O Si Si Si O O O O O O O Si Si O O Si O Si Si O Si O O O O O O O Si O O Si O Si O Si O Si O O O Si O O O Si O O Si Si O O O O O O Hf O O Hf O Hf O Hf O O Hf O O O O O O Hf O O Hf Hf O O Hf O Hf O O O O O O Hf Hf Hf O Hf O Hf Hf O Hf O O O O Hf O O O Hf Hf O O Hf O O O Hf O O Hf O O O Hf O O O Tl O Ba O Ba O O Ba Tl Tl Ba O O Tl", "tags": "11101001111001111000000001101101110011010000100011111010011010010000101122212222121121212211212111112211211111222112112211221221122212111222122111111111111111", "positions_angstrom": [[8.111, 8.711, 12.889], [4.536, 6.347, 15.675], [5.973, 6.177, 8.896], [5.727, 4.44, 7.119], [3.005, 8.097, 10.81], [9.86, 3.636, 5.72], [4.069, 10.345, 7.458], [7.518, 7.753, 10.253], [0.687, 1.781, 11.737], [6.787, 3.816, 9.442], [7.274, 4.957, 16.658], [3.89, 1.062, 5.116], [5.192, 7.603, 5.904], [6.11, 0.967, 10.707], [0.786, 5.112, 9.911], [3.22, 5.74, 8.944], [1.649, 6.199, 9.081], [2.062, 2.992, 5.468], [9.553, 6.292, 5.878], [6.739, 4.906, 8.277], [4.602, 10.347, 5.913], [10.162, 10.208, 6.345], [0.714, 2.523, 7.656], [4.682, 3.587, 5.031], [3.867, 2.398, 7.374], [4.245, 4.719, 15.491], [2.282, 1.554, 12.059], [0.279, 1.008, 5.548], [8.871, 2.269, 8.895], [8.437, 8.584, 9.159], [3.622, 2.554, 5.754], [1.704, 7.641, 9.874], [4.764, 1.191, 11.592], [8.769, 5.205, 17.264], [6.201, 0.14, 6.08], [4.479, 6.776, 8.747], [7.771, 8.952, 11.377], [0.483, 1.482, 10.133], [4.22, 1.172, 8.4], [3.118, 1.182, 9.558], [7.399, 4.626, 5.143], [4.439, 8.884, 5.206], [8.222, 4.952, 7.59], [5.248, 6.187, 5.109], [5.673, 1.162, 9.143], [1.017, 6.368, 7.585], [5.783, 4.693, 5.527], [9.318, 7.638, 8.213], [10.428, 5.867, 12.331], [10.42, 4.71, 11.253], [2.877, 9.683, 11.184], [3.275, 0.751, 11.11], [10.337, 0.828, 12.654], [8.778, 4.847, 6.044], [6.559, 10.002, 11.152], [7.301, 9.563, 6.583], [8.658, 9.953, 5.804], [0.637, 3.406, 11.938], [4.326, 7.915, 9.886], [10.303, 7.266, 6.969], [7.332, 1.98, 11.081], [10.142, 0.188, 7.9], [4.367, 7.405, 7.274], [8.049, 3.036, 10.055], [7.586, 9.566, 8.186], [0.325, 8.695, 6.315], [10.347, 1.604, 8.667], [0.586, 2.57, 6.04], [8.952, 4.13, 10.82], [6.732, 8.081, 6.181], [9.089, 9.471, 10.405], [2.955, 7.304, 12.176], [8.522, 8.414, 21.952], [5.022, 5.692, 22.151], [1.523, 7.166, 23.536], [5.686, 6.905, 14.691], [3.264, 0.77, 23.96], [10.269, -0.671, 22.43], [5.015, 3.162, 21.954], [10.269, 4.578, 22.437], [2.985, 1.943, 19.656], [5.024, 7.165, 23.541], [3.269, 4.349, 20.38], [7.007, -0.16, 16.423], [6.77, -0.672, 22.438], [1.811, 3.328, 15.275], [6.768, 0.767, 23.966], [5.375, 1.301, 19.014], [10.272, 8.461, 23.904], [1.52, 5.691, 22.149], [9.197, 3.789, 17.959], [8.766, 3.038, 19.821], [1.519, 0.442, 22.144], [4.911, 9.384, 18.231], [8.516, 1.914, 23.541], [1.495, 8.334, 19.856], [3.33, -0.8, 20.353], [6.412, 6.897, 19.744], [6.789, -0.039, 18.335], [10.26, 4.352, 20.364], [1.516, 1.913, 23.538], [6.775, 8.461, 23.914], [10.271, 8.921, 15.056], [-0.091, 1.319, 16.802], [3.272, 6.021, 23.96], [8.347, 6.377, 18.306], [1.673, 3.827, 17.845], [4.793, 2.996, 19.875], [10.105, 0.303, 18.563], [3.266, 3.407, 16.697], [10.269, 0.766, 23.962], [3.27, 4.578, 22.435], [8.521, 5.692, 22.15], [3.468, 0.335, 18.532], [1.521, 3.423, 19.819], [8.519, 0.444, 22.148], [0.057, 3.266, 16.233], [8.648, 9.231, 18.266], [3.274, 8.464, 23.912], [10.273, 6.019, 23.965], [5.029, 6.63, 17.233], [8.545, 7.95, 19.811], [5.027, 8.412, 21.955], [5.02, 0.44, 22.152], [6.79, 3.986, 19.966], [8.523, 7.165, 23.538], [6.769, 4.577, 22.439], [8.231, 1.306, 18.941], [9.319, 3.059, 14.793], [3.269, -0.672, 22.434], [6.76, 3.21, 23.915], [1.526, 8.413, 21.951], [10.229, -0.816, 20.331], [5.016, 1.916, 23.54], [6.805, 9.436, 20.238], [-0.109, 7.207, 19.811], [4.841, 8.188, 19.858], [8.511, 3.164, 21.957], [6.774, 6.018, 23.966], [1.517, 3.162, 21.955], [6.202, 5.472, 18.297], [10.262, 3.21, 23.911], [3.265, 3.213, 23.912], [0.074, 1.928, 19.662], [1.629, 0.227, 15.119], [4.754, 4.0, 18.141], [8.525, 0.738, 14.507], [3.116, 7.034, 15.234], [7.888, 7.993, 15.678], [9.916, 5.423, 16.169], [1.553, -0.592, 18.382], [2.492, 5.069, 13.406], [1.079, 7.547, 16.628], [4.449, 8.802, 13.891], [0.276, 8.526, 12.645], [3.133, 7.23, 19.626], [3.457, 1.457, 16.863], [8.1, 4.856, 13.801]]}, "run_times": ["melt and quench of 2 cells with the learned potential PET-MAD, 64 runs (158 atoms): 1,939 to 5,186 s each on 4 vCPUs (AMD EPYC, Intel Xeon).", "r²SCAN relaxation, 123 runs (158 atoms): 122 to 1,612 s each on 16 vCPUs (AMD EPYC, Intel Xeon).", "HSE06 single point, 4 runs (158 atoms): 371 to 1,193 s each on 16 vCPUs (AMD EPYC, Intel Xeon)."]}